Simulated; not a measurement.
{"formula": "RbIrCdIn2", "space_group": "P4/mmm", "property": "orbital make-up of the electronic states", "method": {"name": "r²SCAN, with Löwdin's projections of the states", "program": "our DFT code", "known_error": "In our tests on 61 crystals, our DFT code and VASP agreed within 0.05 eV on a centre and 1 point on a share nine times in ten, but another choice of orbitals often changes a share by 10 to 60% of itself, and typically moves a centre by 0.1 eV, or by 0.3 for an early metal's d and 0.7 for a metal's p."}, "notes": ["Our DFT code projects the states on free atoms' orbitals, made orthogonal by Löwdin's method, and our own script averages over energy, so counts and shares are approximate.", "A shell's centre is the mean energy of the middle 80% of its filled states, over all its element's atoms, and its marks are the means around their 10% and 90% points. Its count includes its share of the bonds, so a formally empty shell has one too.", "In our tests against measurement (in arXiv:1505.05245 and arXiv:2007.11150), r²SCAN put the d states of Zn and Cd 1.6 to 3.2 eV too high.", "Energies are from the Fermi level, and states are counted down to −12 eV, or −17 for Rb 4p, Cd 4d, In 5s and In 5p. A shell may have gaps between its marks, so its centre is a mean and needn't be a level. Weight in a distant band can pull a mark far out, and the centre too.", "Densities of states are of both spins, and are converged to about 5%, except beside narrow peaks and in dips. Those at the Fermi level are averaged over about 0.1 eV, so beside a steep edge they take in its tail.", "The empty d shell of Rb isn't projected on, though those of Ca, Sr and Ba are. So the other atoms' figures take in part of that weight, and can read up to about a fifth higher than they would beside one of those three.", "The rest of the states lies in shells that aren't named, such as most elements' outer s, or in no orbital, as between the atoms. Most metals' empty p shells aren't projected on, so their neighbours' counts and shares take in part of that weight.", "These states are calculated without spin–orbit coupling, which would split In 5p, Ir 5d and Rb 4p."], "structure": {"cell": {"a": 5.176, "c": 5.364}, "sites": [["Rb", "1a", 0, 0, 0], ["Ir", "1d", 0.5, 0.5, 0.5], ["Cd", "1c", 0.5, 0.5, 0], ["In", "2e", 0, 0.5, 0.5]], "relaxed_in": "r²SCAN", "starting_structure": "a calculated one from the Open Quantum Materials Database"}, "values": {"filled_shells": {"Rb 4p": {"electrons_per_atom": 6.0, "centre_eV": -13.1, "lower_mark_eV": -13.1, "upper_mark_eV": -13.0}, "Ir 5d": {"electrons_per_atom": 8.2, "centre_eV": -2.9, "lower_mark_eV": -4.3, "upper_mark_eV": -2.0}, "Cd 4d": {"electrons_per_atom": 10.0, "centre_eV": -9.07, "lower_mark_eV": -9.2, "upper_mark_eV": -9.0}, "In 5s": {"electrons_per_atom": 1.4, "centre_eV": -5.75, "lower_mark_eV": -7.7, "upper_mark_eV": -3.3}, "In 5p": {"electrons_per_atom": 2.1, "centre_eV": -2.8, "lower_mark_eV": -6.4, "upper_mark_eV": -0.8}}, "states_at_the_fermi_level_per_eV_per_atom": 0.19, "mean_states_per_eV_per_atom_in_ranges_from_the_fermi_level": {"−1.5 to 0 eV": 0.25, "−0.3 to 0 eV": 0.14, "0 to 0.3 eV": 0.25, "0 to 1.5 eV": 0.47}, "shares_at_the_fermi_level_percent": {"In 5p": 50, "Ir 5d": 30, "In 5s": 3, "the rest": 17}, "states_at_the_fermi_level_per_eV_per_atom_of_its_element": {"Ir 5d": 0.29, "Cd 4d": 0.002, "In 5s": 0.012, "In 5p": 0.24}}, "ground_state": {"method": "r²SCAN", "program": "our DFT code", "energy_above_hull_meV_per_atom": 0, "magnetic_order": "none"}, "notes_on_the_results": {"notes": ["Within 1.5 eV of the Fermi level the density of states, per eV and atom and averaged over about 0.1 eV, is highest (0.68) at +0.70 eV. Within 1.5 eV of the Fermi level it is lowest (0.13) at −0.30 eV."]}, "run_times": {"this_property": ["Our DFT code, r²SCAN single point with density of states (5 atoms, 7×7×7 k-mesh, 2,028-point k-mesh for the density of states): 49 s on 4 vCPUs (Intel Xeon)."]}}